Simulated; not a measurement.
{"property": "how strain changes a point defect's energies", "host": "fcc Al", "formula": "Al", "defect": "Ni on a site of Al", "symbol": "Ni_Al", "method": "Plane-wave PAW DFT, in a supercell of 108 sites with 8×8×8 k-points, Methfessel–Paxton smearing of 0.2 eV and the defect's own symmetry, at 0 K and without vibrations, dispersion or spin–orbit coupling. It started on that site and was rattled and relaxed, and no other site was searched. PBEsol relaxed the atoms to 0.005 eV/Å without strain, and to 0.01 at each strain of the series. r²SCAN and RPBE each moved the atoms again, without strain. Each method has its own lattice and elastic constants, and its cutoff's middle is 390 eV in PBEsol, 570 eV in r²SCAN and 390 eV in RPBE. Each relaxed cell was searched for lower electronic states of that symmetry. A strained one starts from the unstrained structure and magnetic order, so another form may come lower under strain. Dipoles come from the stress less the perfect supercell's, averaged over the defect's own symmetry.", "known_error": "On about 4×4×4 k-points the main method (PBEsol, or RPBE in Fe, Co and Ni) missed 63 measured volumes of solutes and vacancies in elemental metals by just over 25% of their mean size on average, with every clear sign right, which narrowly fails a mark that was set beforehand. It was worst in iron and for both vacancies that were checked, whose contractions came out about twice the measured ones. No compound was checked. The series' departures from straight lines depend on the k-mesh, and are unsure.", "definitions": "Strain and stress are positive in tension. The conventional cell's a lies along x and its b in the plane of x and y, and tensors are listed as xx, yy, zz, yz, xz and xy. The elastic dipole is minus the formation energy's slope in the strain, with the atoms' chemical potentials fixed. The relaxation volume is that energy's slope in the pressure, where 1 Å³ is 6.24 meV/GPa. It's the crystal's change of volume at a fixed number of sites. An atom's listed neighbours are only its nearest, and may leave out bonds that are over about a tenth longer. Under biaxial strain the crystal is a film on the named plane with a free face, and under uniaxial stress a bar along the named direction with free sides, both by linear elasticity.", "notes": [], "host_crystal": {"space_group": "Fm-3m", "a_b_c_Å": {"PBEsol": [4.015, 4.015, 4.015], "r²SCAN": [3.994, 3.994, 3.994], "RPBE": [4.065, 4.065, 4.065]}, "volume_per_atom_Å3": {"PBEsol": 16.18, "r²SCAN": 15.93, "RPBE": 16.8}, "bulk_modulus_GPa": {"PBEsol": 82, "r²SCAN": 92, "RPBE": 76}, "elastic_constants_in_PBEsol_GPa": {"C11": 118, "C12": 64, "C44": 36}}, "structure_in_PBEsol": {"point_group_within_0.04_Å": "m-3m", "in_words": "One Ni has 12 Al at 2.76 Å, and lies on a site of Al, which in the perfect crystal has 12 neighbours at a mean 2.84 Å.", "nearest_atoms_Å": ["Ni 0.00 0.00 0.00", "Al 1.95 1.95 0.00", "Al 1.95 0.00 1.95", "Al 1.95 0.00 -1.95", "Al -1.95 1.95 0.00", "Al -1.95 -1.95 0.00", "Al 0.00 -1.95 -1.95", "Al -1.95 0.00 1.95", "Al 0.00 1.95 1.95", "Al 0.00 -1.95 1.95", "Al 1.95 -1.95 0.00", "Al -1.95 0.00 -1.95", "Al 0.00 1.95 -1.95"]}, "Bader_charges_and_volumes_in_PBEsol": "Ni -1.05 e and 17.7 Å³", "elastic_dipole_eV": {"PBEsol": [-5.6, -5.6, -5.6, 0.0, 0.0, 0.0], "r²SCAN": [-5.3, -5.3, -5.3, 0.0, 0.0, 0.0], "RPBE": [-5.0, -5.0, -5.0, 0.0, 0.0, 0.0]}, "relaxation_volume_Å3": {"PBEsol": -10.9, "r²SCAN": -9.3, "RPBE": -10.6}, "slopes_of_the_formation_energy": {"meV_per_%_of_biaxial_strain": {"(1 1 1)": {"PBEsol": 62, "r²SCAN": 64, "RPBE": 54}}, "meV_per_%_of_strain_under_uniaxial_stress": {"[1 0 0]": {"PBEsol": 17, "r²SCAN": 18, "RPBE": 15}}}, "agreement_of_the_methods": "Each of the defect's volumes and slopes has 3 methods. Of the 3 that aren't close to zero, they agree on every sign, and their range is a median 15% of the largest size.", "series_in_PBEsol": {"hydrostatic_pressure": {"volume_change_%": [-1.5, 0.0, 1.5], "pressure_GPa": [1.28, 0.0, -1.19], "defect": {"change_in_formation_energy_meV": [-84, 0, 83], "mean_distance_from_Ni_to_its_12_nearest_Al_Å": [2.745, 2.758, 2.77]}}, "biaxial_strain_on_(1 1 1)": {"strain_%": [-2.0, -1.0, 0.0, 1.0, 2.0], "stress_GPa": [-3.16, -1.48, 0.0, 1.28, 2.36], "volume_change_per_unit_strain": 1.12, "defect": {"change_in_formation_energy_meV": [-113, -59, 0, 67, 125], "mean_distance_from_Ni_to_its_12_nearest_Al_Å": [2.741, 2.75, 2.758, 2.767, 2.775]}}, "uniaxial_stress_along_[1 0 0]": {"strain_%": [-1.0, 0.0, 1.0], "stress_GPa": [-0.74, 0.0, 0.73], "volume_change_per_unit_strain": 0.3, "defect": {"change_in_formation_energy_meV": [-12, 0, 22], "mean_distance_from_Ni_to_its_12_nearest_Al_Å": [2.756, 2.758, 2.76]}}}, "run_times": ["PBEsol relaxation, in the DFT code (108 atoms): 21 s on 16 vCPUs (AMD EPYC).", "PBEsol relaxation and search for lower states of the perfect supercell, in the DFT code (108 atoms): 41 s on 16 vCPUs (AMD EPYC).", "PBEsol relaxation and search for lower states, in the DFT code (108 atoms): 112 s on 16 vCPUs (AMD EPYC).", "PBEsol relaxations and searches for lower states under strain of the perfect supercell, in the DFT code, 3 runs (108 atoms): 75 to 304 s each on 16 vCPUs (AMD EPYC).", "PBEsol relaxations and searches for lower states under strain, in the DFT code, 3 runs (108 atoms): 403 to 867 s each on 16 vCPUs (AMD EPYC, Intel Xeon).", "r²SCAN relaxation and search for lower states of the perfect supercell, in the DFT code (108 atoms): 106 s on 16 vCPUs (AMD EPYC).", "r²SCAN relaxation and search for lower states, in the DFT code (108 atoms): 315 s on 16 vCPUs (Intel Xeon).", "RPBE relaxation and search for lower states of the perfect supercell, in the DFT code (108 atoms): 39 s on 16 vCPUs (AMD EPYC).", "RPBE relaxation and search for lower states, in the DFT code (108 atoms): 130 s on 16 vCPUs (AMD EPYC)."]}